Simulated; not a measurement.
{"formula": "Sr(OH)2", "space_group": "Pnma", "property": "point defect", "of": {"defect": "interstitial H"}, "method": {"name": "HSE06 supercell at one k-point, with the atoms held where r²SCAN left them after a search in PBEsol, and corrected for its size", "program": "VASP 6.6.1, with our DFT code for the band gap and the permittivities, and pydefect 0.10.1 for the correction", "known_error": "Hydrogen's levels were 0.09 eV from measured ones on average in eight semiconductors, though in wide gaps it came out deep where a shallow state is also seen."}, "notes": ["Charges from +1 to −1 were calculated, in a supercell of 80 atoms whose images lie 9.9 Å apart. There, at one mean-value k-point, away from Γ, VASP relaxed twelve defect structures with PBEsol, and then, with r²SCAN, the best at each charge that the defect held. A relaxation stops, often at its first step in the second functional, once it is predicted to gain under 4 meV more in the first or 8 meV in the second, and that gain is counted. One that runs out of steps may have up to 50 meV left. The size correction (after Kumagai and Oba) uses a static permittivity of 8.8 to 9.6 by axis.", "Only its likeliest places were calculated, so a lower one may have been missed. Only the nearest neighbours are listed, so longer bonds may be left out.", "The remaining notes are on the crystal's structure and ground state.", "The gap in r²SCAN is typically 20 to 30% too narrow, by our tests."], "caution": "Some of these results are doubtful; see the notes after them.", "structure": {"cell": {"a": 9.833, "b": 3.915, "c": 6.041}, "sites": [["Sr", "4c", 0.1602, 0.25, 0.102], ["O", "4c", 0.3737, 0.25, 0.8706], ["O", "4c", 0.3939, 0.25, 0.3473], ["H", "4c", 0.4093, 0.25, 0.1885], ["H", "4c", 0.4717, 0.25, 0.8718]], "relaxed_in": "r²SCAN", "starting_structure": "a calculated one from the Materials Project"}, "values": {"host_band_gap_eV": 5.92, "stable_charges": [1, -1], "transition_levels": [{"charges": "+1/-1", "above_valence_band_eV": 4.11, "below_conduction_band_eV": 1.81}]}, "ground_state": {"method": "r²SCAN", "program": "our DFT code", "energy_above_hull_meV_per_atom": 0, "magnetic_order": "none"}, "notes_on_the_results": {"notes": ["VASP then ran HSE06 on three of the defect's structures and on the perfect cell, with the atoms held. Those are the states that were stable in r²SCAN or might become so, and the hybrid hasn't tested any other charge. The valence-band top is the perfect cell's highest level, moved by r²SCAN's step from its k-point to the true top, and the gap of 5.9 eV is HSE06's by our DFT code.", "As the Fermi level rises through the gap, the defect's charge goes from +1 to −1. (+1/−1) lies 4.11 eV above the valence-band top and 1.81 eV below the conduction-band bottom. It takes more than one electron at once (negative U), and there the charge 0 lies 1.27 eV higher.", "Counting from the valence-band top, the study from r²SCAN's energies, in the same gap, has (+1/−1) at 3.99 eV.", "At a charge of +1, it has 1 O at 1.03 Å. At a charge of −1, it has 3 H at 1.47 to 1.56 Å, and 2 H atoms have moved 0.8 Å towards it.", "HSE06 often makes so wide a gap too narrow, by a few tenths of an eV or, in the widest, by over 2 eV, so levels may lie further from one edge or both than is given, and one just inside the true gap may be missed.", "The remaining notes are on the crystal's structure and ground state.", "An estimate puts this formula's other structure higher. It rests on a stored DFT result in ABINIT's r²SCAN, shifted by a fit to the scale of our DFT code's r²SCAN. Only the shift depends on a structure that a learned potential relaxed."]}, "run_times": {"this_property": ["Our DFT code, r²SCAN single point (20 atoms, 40 k-points): 6 s on 4 vCPUs (Intel Xeon).", "Our DFT code, HSE06 single point with band energies (20 atoms, 30 k-points, bands at 2 k-points): 36 s on 16 vCPUs (AMD EPYC).", "Our DFT code, r²SCAN single point with band energies (20 atoms, 96 k-points, bands at 4 k-points): 15 s on 4 vCPUs (Intel Xeon).", "Our DFT code, r²SCAN DFPT Γ-point phonons, permittivity and Born charges with their ground state (20 atoms, 40 k-points, further k-points of its own for the field's response): 32 s on 16 vCPUs (AMD EPYC).", "pydefect, finite-size charge corrections, 21 runs: 2 to 3 s each on 4 vCPUs, summing to 50 s.", "Its runs, timed or not, include those on the perfect crystal, and the semilocal search for the defect's structures."]}}